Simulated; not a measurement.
{"formula": "CsNdNb2O7", "space_group": "Pmc2_1", "property": "band gap", "method": {"name": "HSE06, without phonons or spin–orbit coupling", "program": "our DFT code"}, "notes": ["Real 4f levels can lie within the gap, and absorb light below it.", "Coordinates of k are in the reciprocal axes of the conventional cell.", "The remaining notes are on the crystal's structure and ground state.", "Nd is calculated as trivalent, with its 4f electrons held in the core, so their moment and levels are left out. Its PAW file is pslibrary's, regenerated with an added f projector that was set by agreement with VASP."], "structure": {"cell": {"a": 11.315, "b": 5.441, "c": 5.48}, "sites": [["Cs", "2a", 0, 0.2378, 0], ["Nd", "2b", 0.5, 0.2502, 0.0234], ["Nb", "4c", 0.2985, 0.249, 0.4875], ["O", "2b", 0.5, 0.1774, 0.4601], ["O", "4c", 0.1445, 0.2993, 0.4954], ["O", "4c", 0.3098, 0.0531, 0.1742], ["O", "4c", 0.3556, 0.4674, 0.7571]], "relaxed_in": "r²SCAN", "starting_structure": "a measured one from the Crystallography Open Database"}, "values": {"band_gap_eV": 4.07, "gap_type": "indirect", "valence_top_at": "zone-boundary point k = (0, 0.5, 0)", "conduction_bottom_at": "zone-boundary point k = (0.5, 0, 0)", "least_direct_gap_eV": 4.11, "least_direct_gap_at": "zone-boundary point k = (0.5, 0, 0)"}, "measured": ["Measured on CsNdNb2O7 (phase not stated): band gap 3.64 eV (powder)."], "ground_state": {"method": "r²SCAN", "program": "our DFT code", "energy_above_hull_meV_per_atom": 13, "band_gap_eV": 3.01, "magnetic_order_without_4f_moments": "none"}, "notes_on_the_results": {"on_the_method": {"known_error": "In our tests on 35 oxides of early transition metals to which it gave over 4 eV, HSE06's gap was always wider than the measured one, mostly an edge of absorption, by 1.0 eV on average."}}, "run_times": {"this_property": ["Our DFT code, HSE06 single point with band energies (22 atoms, 18 k-points, bands at 6 k-points): 2.1 min on 16 vCPUs (AMD EPYC)."]}}